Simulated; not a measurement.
{"step": "Sc(C2H5)Cl2* → Sc(C2H4)Cl2* + H*", "face": "Al₃Sc(111)", "about": "Part of a network of reactions for the thermal atomic layer deposition of Al3Sc on itself. The slab was cut from the crystal at rev-vdW-DF2's lattice (a = 4.094 Å), and is 7.3 Å thick, with its lowest 50% of atoms held and Al and Sc outermost. In rev-vdW-DF2 it had the lowest surface energy of 9 endings of 5 low-index faces that aren't polar, each in its smallest cell, at chemical potentials midway between those of the film's equilibria with its two neighbouring solids. In rev-vdW-DF2's tests of this slab with Cl, CO and an adatom, a finer k-mesh than the energies' moved an energy of adsorption by up to 0.03 eV (2.3%), a wider cell (where the site was the same) by 0.04 eV (2.8%), and more held layers by 0.11 eV (7.6%), where the percentages are of those energies' mean size.", "method": "Plane-wave PAW DFT in our DFT code. rev-vdW-DF2 made the structures and vibrations, from starts that learned potentials proposed, and r²SCAN+rVV10, optB88-vdW and RPBE are single points on those structures. optB88-vdW is close kin to rev-vdW-DF2, so their agreement shows little, and RPBE has no dispersion, so it binds large fragments too weakly. A star marks what is adsorbed. Each fragment is alone in its cell on a clean face, where a film that grows is crowded and rough. Energies are electronic, with no zero-point energy unless they say so. The slab is Al48Sc16, with its lowest 32 atoms held, in a cell of 1.16 nm² by 25 Å, with a dipole correction. Its k-mesh is 2×2 shifted for structures and 3×3 shifted for energies, which are extrapolated from a Gaussian smearing of 0.2 eV. Each energy had a search for lower electronic states. rev-vdW-DF2's also tested for a magnet, and the other methods have spin only where it found one. Wavenumbers are with the slab held still, so by the reduced mass the stretch of a bond to one of its atoms is too low, by up to about half where that atom is much the lighter. Reactants and products are each at their lowest found, and apart, from runs that aren't among those timed here. Atoms count as bonded within 1.22 times the sum of their covalent radii plus 0.1 Å, and hollows of different stacking aren't told apart.", "search": "The learned potential PET-MAD began 18 scans and 40 guesses with the bonds half made, and refined the lowest, which it also tried at 24 other places. Another learned potential climbed from 32 copies of the lowest tops. DFT tried 4 of the lowest paths, and a lower one may exist. Moves between sites and conformers are taken to be faster than the step. One calculator jumped between all these structures, which is the likely cause of any warning on its trajectory's energy.", "known_errors": ["Against 15 barriers of small molecules on Ru, Rh, Ir and NiAl, derived from measurements (three are those of functionals that match molecular beams, one of them RPBE), the mean absolute error was 0.41 eV (46% of the mean size) in rev-vdW-DF2, 0.50 (55%) in r²SCAN+rVV10, 0.35 (39%) in optB88-vdW and 0.16 (18%) in RPBE. On average rev-vdW-DF2 put the 7 from the gas 0.56 eV (77%) too low, the 5 splittings on the surface 0.29 eV (31%) too low and the 3 recombinations 0.28 eV (22%) too high. In rev-vdW-DF2, 29 differences between them of over 0.2 eV (0.87 on average) were 58% off, and 86% had the right sign. So rev-vdW-DF2 missed our pass mark (0.2 eV and 25%, with differences under 50% off and 85% right in sign). RPBE met it. Trends between faces are barely tested. No measured case had a halogen, a precursor or a large ligand, or was on Mo or a silicide.", "In all 26 whole reactions that were checked against tabulated enthalpies (of metal halides, carbonyls and RuO₄), all four methods put the way from the gaseous precursor to the film too far uphill, by a mean 1.6 to 1.9 eV a molecule (47% to 57% of the mean size). Their spread doesn't show this error, and how it's shared among the steps is unknown.", "A random 162 steps were searched again on PET-MAD alone, about three times as hard and from another seed. In rev-vdW-DF2 its top was over 0.1 eV lower (about 14% of a typical barrier) in 24, and that much higher in 11. Only 10 of the lower ones were converged saddles that lead to the products, and those were at most 0.5 eV lower.", "As a test of the program alone, VASP made r²SCAN+rVV10 single points on the same structures for 1099 steps of smaller fragments without spin. Its barriers differed from our DFT code's by a mean 0.004 eV (0.6% of their mean size), and by at most 0.03."], "outcome": "The top is a saddle that was converged on DFT's forces, with a negative curvature along its mode. DFT relaxations from its two sides gave the structures before and after it. Those could stop at 0.05 eV/Å, so either may be a shelf and no true minimum.", "top_above_the_reactants_eV": {"rev-vdW-DF2": 0.79, "r²SCAN+rVV10": 0.85, "optB88-vdW": 0.81, "RPBE": 0.79, "range": "0.06 eV, 7% of their mean size (0.06 eV without RPBE)"}, "reaction_energy_eV": {"rev-vdW-DF2": 0.16, "r²SCAN+rVV10": 0.17, "optB88-vdW": 0.18, "RPBE": 0.34, "range": "0.18 eV, 85% of their mean size (0.02 eV without RPBE)", "signs": "agree"}, "rates": {"about": "By transition-state theory, at kT/h over the highest in free energy of the top and the two sides, with no tunnelling, diffusion or count of equivalent paths. Where two fragments meet, a constant is per site, and is to be multiplied by both coverages. The adsorbate's atoms vibrate harmonically on a rigid slab, with imaginary modes and those under 50 cm⁻¹ raised to that, which understates the entropy of what is loosely bound.", "°C": [200, 300, 400], "forward": {"rev-vdW-DF2_zero_point_change_to_the_top_eV": -0.16, "rev-vdW-DF2_prefactor_over_the_top_at_300_°C_per_s": "8.5e+12", "log10_rate_constant_per_s": {"rev-vdW-DF2": [6.1, 7.4, 8.3], "r²SCAN+rVV10": [5.5, 6.8, 7.8], "optB88-vdW": [5.8, 7.1, 8.1], "RPBE": [6.1, 7.4, 8.3], "range": [0.6, 0.6, 0.5], "range_without_RPBE": [0.6, 0.6, 0.5]}}, "backward": {"rev-vdW-DF2_zero_point_change_to_the_top_eV": 0.0, "rev-vdW-DF2_prefactor_over_the_top_at_300_°C_per_s": "9.5e+13", "log10_rate_constant_per_s": {"rev-vdW-DF2": [7.2, 8.5, 9.3], "r²SCAN+rVV10": [6.6, 8.0, 8.9], "optB88-vdW": [7.1, 8.4, 9.3], "RPBE": [9.1, 10.0, 10.7], "range": [2.5, 2.0, 1.8], "range_without_RPBE": [0.6, 0.5, 0.4]}}}, "in_rev-vdW-DF2": {"apart": {"Sc(C2H5)Cl2*": "Sc to 3 Al and 1 Sc; C to 1 Sc; H to 1 Sc; Cl to 1 Sc (×2)", "Sc(C2H4)Cl2*": "Sc to 3 Al and 1 Sc; C to 1 Al and 1 Sc; C to 1 Sc; H to 1 Sc; Cl to 1 Sc (×2)", "H*": "H to 2 Al and 1 Sc"}, "along_the_path": {"before": {"eV_against_the_top_on_the_structures_mesh": -0.49, "parting_C5–H8_Å": 1.14, "bonded": "Sc to 3 Al; Cl to 1 Sc (×2)"}, "top": {"eV_against_the_top_on_the_structures_mesh": 0.0, "parting_C5–H8_Å": 1.65, "bonded": "Sc to 3 Al; H to 1 Al; Cl to 1 Sc (×2)"}, "after": {"eV_against_the_top_on_the_structures_mesh": -0.18, "parting_C5–H8_Å": 2.56, "bonded": "Sc to 3 Al; H to 1 Al and 1 Sc; Cl to 1 Sc (×2)"}}, "at_the_top": {"bonds_to_the_slab_Å": {"Sc1–Al(s)": [2.88, 2.88, 2.91], "H8–Al(s)": [2.02], "Cl9–Sc(s)": [2.61], "Cl10–Sc(s)": [2.65]}, "own_bonds_Å": {"Sc1–C2": 2.32, "Sc1–C5": 2.61, "C2–C5": 1.41, "Sc1–H8": 2.06, "Sc1–Cl9": 2.51, "Sc1–Cl10": 2.48}, "bader_charge_e": -0.65, "bader_charges_e": {"Sc1": 1.56, "C2": -0.27, "C5": -0.12, "Cl9": -0.73, "Cl10": -0.73}, "work_function_eV": {"clean": 4.43, "with_it": 4.29}, "d_band_centre_of_the_bonded_atoms_when_clean_eV": 1.95, "largest_move_of_a_slab_atom_Å": 0.33, "wavenumbers_cm-1": "769i 51 54 62 78 95 116 132 145 156 181 249 279 330 379 469 663 735 788 986 1052 1166 1204 1219 1372 1445 2908 3017 3068 3111", "structure_Å": "Sc1 0.00 0.00 2.07; C2 -1.21 1.09 3.73; H3 -0.99 0.42 4.56; H4 -0.77 2.09 3.76; C5 -2.32 0.84 2.91; H6 -2.99 0.01 3.14; H7 -2.83 1.71 2.46; H8 -1.96 0.16 1.45; Cl9 2.22 1.06 2.57; Cl10 -0.04 -2.42 2.61; Al(s) -0.04 1.79 -0.21; Al(s) 1.38 -0.79 -0.32; Al(s) -1.49 -0.82 -0.25; Sc(s) 2.82 1.66 0.11; Sc(s) -0.03 -3.24 0.09"}}, "run_times": ["a search for a fragment's poses with the learned potential PET-MAD (74 atoms): 720 s on 16 vCPUs (Intel Xeon).", "a search for a step's saddles with the learned potential PET-MAD (74 atoms): 444 s on 16 vCPUs (Intel Xeon).", "rev-vdW-DF2 search for a saddle and its ends in our DFT code, with the learned potential PET-MAD choosing the steps, 2 runs (74 atoms): 265 to 588 s each on 16 vCPUs (AMD EPYC).", "rev-vdW-DF2 relaxation of a slab in our DFT code (64 atoms): 17 s on 16 vCPUs (AMD EPYC).", "rev-vdW-DF2 single point on a slab in our DFT code, with a search for lower electronic states, 3 runs (64 to 74 atoms): 14 to 214 s each on 16 vCPUs (AMD EPYC, Intel Xeon).", "r²SCAN+rVV10 single point on a slab in our DFT code, with a search for lower electronic states, 2 runs (64 to 74 atoms): 59 to 81 s each on 16 vCPUs (AMD EPYC).", "optB88-vdW single point on a slab in our DFT code, with a search for lower electronic states, 2 runs (64 to 74 atoms): 23 to 45 s each on 16 vCPUs (AMD EPYC, Intel Xeon).", "RPBE single point on a slab in our DFT code, with a search for lower electronic states, 2 runs (64 to 74 atoms): 12 to 20 s each on 16 vCPUs (AMD EPYC).", "searches for saddles and their ends with a learned potential, and not DFT (74 atoms): 20 s on one shared H100.", "rev-vdW-DF2 force constants of an adsorbate by finite differences in our DFT code, 2 runs (74 atoms): 326 to 370 s each on 16 vCPUs (AMD EPYC, Intel Xeon)."]}